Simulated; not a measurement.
{"conductor": "PtAl (B20)", "space_group": "P2_13 (198)", "shape": "a free-standing wire along [100]", "atoms_in_the_bare_cut's_repeat": "Al19Pt19", "nominal_diameter_nm_at_r²SCAN's_lattice": 1.2, "series": ["The wires of PtAl (B20) along [100]", "Conductors' bare wires of about 1.25 nm in diameter"], "about": "The ballistic conductance counts the channels that are open along the current, with the atoms at rest. It's the most that this perfect periodic structure could pass, with ideal contacts, and isn't a resistivity: a real line conducts far less once it's longer than a mean free path, and roughness can scatter its surface's states most.", "method": "Plane-wave PAW DFT in VASP, in r²SCAN, PBEsol, RPBE and PBEsol+SOC, at 450 eV, with the datasets Al and Pt, about 11 Å of vacuum and no dipole correction. The structure is r²SCAN's, and in PBEsol and RPBE it's scaled evenly to that method's own bulk volume, without being relaxed again. PBEsol+SOC adds spin–orbit coupling to PBEsol's converged potential, without further self-consistency. The self-consistent run, which gives the work function, has a Gaussian smearing of 0.06 eV, and k-points that span 60 Å or more. In its fixed potential we took the bands and their slopes at 51 k-points in r²SCAN, on a mesh that is 3 times as fine near the Fermi level. Our own script then continued each level linearly across its cell of that mesh, found the chemical potential at 300 K, and averaged the number of open channels over the electrons' energies. The bulk's values are calculated likewise, along the same direction. The nominal diameter and cross-section are those of a cylinder that holds the conductor's atoms at the bulk's mean volume for an atom. The excess energy is at 0 K, over as much of the bulk crystal as its atoms make. 1 fΩ m² is 10⁻¹⁵ Ω m², and one quantum is 77.5 µS.", "structure_found_by": "Of the round cuts of about this diameter through the crystal, we took the one that breaks the fewest bonds for its girth and keeps near the formula, by a count of bonds and not by DFT. It keeps r²SCAN's bulk lattice along its axis, in the shortest repeat. PBEsol relaxed all its atoms, both as cut and from a shaken start with no symmetry. The shaken one ended no lower, to within 11 meV, so r²SCAN then relaxed the other. Longer repeats and other packings weren't searched, so it needn't be the lowest form, and a real wire might reconstruct or break up. r²SCAN's relaxation has 0.1 eV of smearing, and k-points that span 40 Å or more. With those it also tried a start with parallel moments and one with mixed signs. No moment of 0.1 μB stayed that lowers the cell by 3 meV, so the final runs start with no spin.", "tests": "Our sums gave free electrons' exact conductance within 1% in one, two and three dimensions, but they can miscount at a node or a small gap, usually upwards, unless the mesh there is very fine. Several metals' bulk conductances are within about 1% of those that a second code, our DFT code, gave by another method, and CoSi's and CuAl2's within 3%. A finer mesh moved most tested bulks' by at most about 1%. In six wires, of Cu, Ru, Mo, NiAl, CoSi and NbAs, a cutoff of 600 eV, 5 Å more vacuum or denser k-points in the self-consistent run moved r²SCAN's conductance by at most 1.3%, its excess energy by 0.2% and its work function by 0.09 eV (2%). Two other settings matter more. ", "lab_check": "The conductance hasn't been checked against measurements. The work functions missed our check, on 24 clean faces of ten elements, in films of 1.5 nm or more, against Derry, Kern and Worth's recommended values (as arXiv:1902.07811 quotes them). On average r²SCAN's were 0.28 eV (5.9%) off, PBEsol's 0.20 eV (4.2%) and RPBE's 0.41 eV (8.7%), mostly too low, where our mark was 5%. Their changes between faces were 38 to 43% off, against a mark of 35%, though about 89% had the right sign.", "results": {"r²SCAN": {"ballistic_conductance_along": {"[100]": {"in_quanta_of_2e2_over_h": 3.34, "per_area_of_the_cross_section_per_fOhm_m2": 0.229, "the_bulk's_per_fOhm_m2": 0.202, "over_the_bulk's": 1.13, "quanta_with_the_chemical_potential_shifted_by_eV": {"-0.2": 3.13, "-0.1": 2.68, "+0.1": 3.69, "+0.2": 4.08}, "conductivity_over_the_bulk's_if_all_states_had_one_lifetime": 0.452}}, "density_of_states_at_the_chemical_potential_per_eV_and_atom_of_the_conductor": 0.373, "the_bulk's_density_of_states": 0.136, "work_function_eV": 4.77, "excess_energy_eV_per_atom": 0.567, "excess_energy_per_nominal_surface_J_m2": 1.88}, "PBEsol": {"lengths_scaled_by": 0.9981, "ballistic_conductance_along": {"[100]": {"in_quanta_of_2e2_over_h": 3.48, "per_area_of_the_cross_section_per_fOhm_m2": 0.239, "the_bulk's_per_fOhm_m2": 0.209, "over_the_bulk's": 1.15, "quanta_with_the_chemical_potential_shifted_by_eV": {"-0.2": 3.24, "-0.1": 2.72, "+0.1": 3.73, "+0.2": 3.86}, "conductivity_over_the_bulk's_if_all_states_had_one_lifetime": 0.446}}, "density_of_states_at_the_chemical_potential_per_eV_and_atom_of_the_conductor": 0.417, "the_bulk's_density_of_states": 0.149, "work_function_eV": 4.78, "excess_energy_eV_per_atom": 0.591, "excess_energy_per_nominal_surface_J_m2": 1.97}, "RPBE": {"lengths_scaled_by": 1.0133, "ballistic_conductance_along": {"[100]": {"in_quanta_of_2e2_over_h": 3.2, "per_area_of_the_cross_section_per_fOhm_m2": 0.214, "the_bulk's_per_fOhm_m2": 0.232, "over_the_bulk's": 0.923, "quanta_with_the_chemical_potential_shifted_by_eV": {"-0.2": 3.42, "-0.1": 2.88, "+0.1": 3.81, "+0.2": 3.69}, "conductivity_over_the_bulk's_if_all_states_had_one_lifetime": 0.387}}, "density_of_states_at_the_chemical_potential_per_eV_and_atom_of_the_conductor": 0.384, "the_bulk's_density_of_states": 0.185, "work_function_eV": 4.6, "excess_energy_eV_per_atom": 0.465, "excess_energy_per_nominal_surface_J_m2": 1.5}, "PBEsol+SOC": {"lengths_scaled_by": 0.9981, "ballistic_conductance_along": {"[100]": {"in_quanta_of_2e2_over_h": 3.21, "per_area_of_the_cross_section_per_fOhm_m2": 0.221, "the_bulk's_per_fOhm_m2": 0.198, "over_the_bulk's": 1.12, "quanta_with_the_chemical_potential_shifted_by_eV": {"-0.2": 3.18, "-0.1": 3.19, "+0.1": 3.8, "+0.2": 3.91}, "conductivity_over_the_bulk's_if_all_states_had_one_lifetime": 0.488}}, "density_of_states_at_the_chemical_potential_per_eV_and_atom_of_the_conductor": 0.386, "the_bulk's_density_of_states": 0.167}}, "agreement_on_the_conductance_per_area": {"[100]": {"range_across_methods_as_percent_of_their_mean": 11, "it_is": "above the bulk's in some methods, and below it in others"}}, "inside_the_wire": {"about": "In r²SCAN. The shares of the conductance along [100] weigh each state by its projections on the atoms' spheres, which favour d orbitals.", "a_bond_joins_atoms_of_the_ideal_cut_within_A": 3.12, "percent_of_the_bulk's_bonds_lost": 22, "mean_change_in_a_bond's_length_percent": -1.1, "widest_distance_across_between_nuclei_A": 11.2, "percent_of_atoms_that_lost_a_bond": 63, "percent_of_the_conductance_on_those": 70}, "structure_in_r²SCAN": {"repeat_A": [[4.8774, 0.0, 0.0]], "currents'_directions": {"[100]": [1.0, 0.0, 0.0]}, "atoms_A": [["Al", 3.158, 5.796, 10.291], ["Pt", 0.738, 5.874, 9.458], ["Al", 1.68, 3.388, 9.439], ["Pt", 4.121, 3.453, 10.34], ["Pt", 1.645, 4.303, 11.808], ["Al", 4.11, 4.307, 7.926], ["Pt", 3.235, 6.734, 7.934], ["Al", 0.765, 6.762, 11.887], ["Pt", 4.065, 8.183, 10.381], ["Al", 1.657, 8.241, 9.42], ["Al", 4.164, 4.33, 12.715], ["Pt", 1.688, 4.414, 7.128], ["Al", 0.756, 6.808, 7.039], ["Pt", 3.187, 6.66, 12.667], ["Pt", 3.096, 1.932, 7.888], ["Al", 0.77, 1.735, 11.879], ["Al", 4.153, 9.336, 7.717], ["Pt", 1.677, 9.209, 11.897], ["Pt", 0.928, 5.838, 14.293], ["Al", 3.25, 5.857, 5.367], ["Al", 3.096, 1.019, 10.271], ["Pt", 0.695, 1.085, 9.44], ["Pt", 3.183, 1.969, 12.626], ["Al", 0.657, 1.906, 7.072], ["Al", 4.133, 9.185, 12.765], ["Pt", 1.719, 9.127, 7.028], ["Pt", 4.153, 3.448, 5.553], ["Al", 1.72, 3.342, 14.271], ["Pt", 4.145, 8.201, 5.474], ["Al", 1.717, 8.335, 14.278], ["Pt", 0.592, 10.464, 9.485], ["Al", 3.043, 10.609, 10.142], ["Al", 3.302, 5.769, 15.096], ["Pt", 0.818, 5.813, 4.729], ["Al", 1.745, 3.429, 4.809], ["Pt", 4.14, 3.493, 14.963], ["Al", 1.734, 8.141, 4.732], ["Pt", 4.16, 8.105, 14.957]]}, "run_times": ["r²SCAN relaxation of a bulk crystal, in VASP, 2 runs (8 atoms): 48 to 188 s each on 16 vCPUs (AMD EPYC).", "r²SCAN bands of a bulk crystal, in VASP (8 atoms): 1,477 s on 32 vCPUs (AMD EPYC).", "PBEsol relaxation of a bulk crystal, in VASP, 2 runs (8 atoms): 23 to 57 s each on 16 vCPUs (AMD EPYC, Intel Xeon).", "PBEsol bands of a bulk crystal, in VASP (8 atoms): 867 s on 32 vCPUs (Intel Xeon).", "RPBE relaxation of a bulk crystal, in VASP, 2 runs (8 atoms): 16 to 48 s each on 16 vCPUs (Intel Xeon).", "RPBE bands of a bulk crystal, in VASP (8 atoms): 452 s on 32 vCPUs (AMD EPYC).", "PBEsol bands with spin–orbit coupling of a bulk crystal, in VASP (8 atoms): 1,218 s on 32 vCPUs (Intel Xeon).", "PBEsol relaxation of a wire, in VASP, 2 runs (38 atoms): 1,303 to 1,426 s each on 32 vCPUs (Intel Xeon).", "r²SCAN relaxation of a wire, in VASP (38 atoms): 731 s on 32 vCPUs (AMD EPYC).", "r²SCAN single point of a wire, in VASP, 2 runs (38 atoms): 852 to 987 s each on 32 vCPUs (AMD EPYC).", "r²SCAN bands of a wire, in VASP (38 atoms): 4,728 s on 32 vCPUs (AMD EPYC).", "r²SCAN single point of a bulk crystal, in VASP (8 atoms): 320 s on 16 vCPUs (AMD EPYC).", "PBEsol bands of a wire, in VASP (38 atoms): 2,449 s on 32 vCPUs (AMD EPYC).", "PBEsol single point of a bulk crystal, in VASP (8 atoms): 139 s on 16 vCPUs (Intel Xeon).", "RPBE bands of a wire, in VASP (38 atoms): 2,204 s on 32 vCPUs (Intel Xeon).", "RPBE single point of a bulk crystal, in VASP (8 atoms): 107 s on 16 vCPUs (Intel Xeon).", "PBEsol bands with spin–orbit coupling of a wire, in VASP (38 atoms): 7,167 s on 32 vCPUs (Intel Xeon)."]}